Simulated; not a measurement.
{"formula": "Sc5Rh2Pt", "space_group": "I4/mcm", "property": "optical response and colour of a metal", "method": {"name": "r²SCAN", "program": "dft", "known_error": "In our tests on 21 metals, its reflectance near 633 nm missed the measured one by 4 percentage points in the median, but by 19 to 28 in copper, TiN and AuAl₂, and in an earlier test by 38 in VN."}, "notes": ["The spectrum is that of independent particles, without local fields or spin–orbit coupling. The free electrons' damping isn't calculated, but taken as 0.1 eV. The transitions between bands are smeared by 0.1 eV, and their lifetimes, which would smooth peaks and dips, are left out.", "A reflectance is a flat surface's at normal incidence, and the colour is that of its mirror reflection in daylight. They and ε are means over polarisations. The film is free-standing and has that mean ε, and the sunlight is AM1.5G. The sphere is far smaller than the wavelength, and a value for a range is a mean over photon energy. The dip is the lowest clear local minimum from 390 to 750 nm, and its place is only rough.", "The lowest plasmon is taken as the first energy at which ε₁ rises through zero with an ε₂ under 2, or under 5 if that zero is sharp. The strongest peak of energy loss can lie far higher. Over 8 eV ε₁ often grazes zero, so the plasmon can be many eV wide, and another zero could have counted. Its energy hasn't been tested against measurement."], "structure": {"cell": {"a": 6.92, "c": 12.98}, "sites": [["Sc", "4c", 0, 0, 0], ["Sc", "16l", 0.171, 0.671, 0.1447], ["Rh", "8h", 0.3644, 0.8644, 0], ["Pt", "4a", 0, 0, 0.25]], "relaxed_in": "r²SCAN", "starting_structure": "a calculated one from the Alexandria database"}, "values": {"unscreened_plasma_energy_of_free_electrons_eV": 2.26, "least_unscreened_plasma_energy_over_polarisations_eV": 1.79, "polarisation_of_plasmon_and_onset": "across c", "lowest_plasmon_eV": 10.99, "interband_onset_eV": null, "reflectance_percent": {"450 nm": 47, "550 nm": 52, "633 nm": 54, "650 nm": 54}, "permittivity_at_633_nm": {"ε1": -0.91, "ε2": 19}, "dip_in_reflectance": {"wavelength_nm": 480, "reflectance_percent": 45}, "interband_ε2": {"0.5 eV": 65, "0.75 eV": 53, "1 eV": 44, "1.25 eV": 28, "1.5 eV": 24, "2 eV": 19, "3 eV": 16, "5 eV": 7.5}, "plasmonic_quality_−ε1/ε2_at_633_nm": 0.05, "colour_CIELAB": {"L*": 77, "a*": 1, "b*": 4, "C*": 4}, "sunlight_absorbed_by_an_opaque_piece_percent": 43, "daylight_through_a_10_nm_film_percent": 26, "width_of_hyperbolic_range_eV": 0.0, "absorption_of_a_small_sphere_in_water_um2_per_um3": {"400 to 700 nm": 15, "700 to 1350 nm": 5.3}, "mean_interband_ε2_from_800_to_2500_nm": 41}, "ground_state": {"method": "r²SCAN", "program": "dft", "energy_above_hull_meV_per_atom": 59, "magnetic_order": "none"}, "notes_on_the_results": {"notes": ["The free electrons' plasma energy is 2.26 eV (2.5 across c and 1.8 along c). The plasmon is given for light polarised across c, where the crystal conducts best. That polarisation's ε₁ first rises through zero at 0.62 eV, but with an ε₂ of 48 that is too damped to count as a plasmon. The lowest zero that is sharp, or has little loss, is the plasmon at 10.99 eV.", "For light polarised across c, the ε₂ of the transitions between bands is already over 1 at 0.3 eV, the lowest energy that is looked at, so no onset is given. A clear window, in which it stays under 1 just above the plasmon, is looked for only where the plasmon lies under 5 eV.", "At 633 nm, depending on the polarisation, it reflects 55% across c and 51% along c, a contrast of 4 points.", "The absorption of a small sphere of it in water has no strong, clear peak between 0.5 and 5 eV, but rises to 72 μm² per μm³ by 5 eV. The sphere's plasmon needs ε₁ near −3.5 and a small ε₂.", "From 1.26 eV to 1.80 eV, ε₁ is negative for one polarisation and positive for another, and that is the widest of several such stretches. But to count as hyperbolic it has to be larger in size than ε₂ in both, and no such range is 0.05 eV wide. Within that stretch it comes nearest at 1.36 eV, where ε is 2.2 + 27i across c and −8.6 + 26i along c."]}, "run_times": {"this_property": ["r²SCAN single point with independent-particle optics (16 atoms, 200 k-points, 100-point k-mesh for the optics, 279 bands, k·p interpolation between the k-points): 3.0 min on 4 vCPUs (Intel Xeon)."]}}